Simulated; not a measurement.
{"formula": "K2RaSnTe4", "space_group": "I-42m", "property": "lattice thermal conductivity", "of": {"temperature_K": 300}, "method": {"name": "harmonic phonons by finite displacements in r²SCAN+rVV10", "program": "Our DFT code for the forces and phonopy 4.13 for the interpolation, with our own scripts for the force constants and sums", "known_error": "In our tests of r²SCAN, 11 of 136 crystals with a measured structure had an imaginary mode, and in 7 crystals whose lowest mode was at 20i to 73i cm⁻¹, VASP's lay within 9 cm⁻¹ of it."}, "notes": ["Wavevectors q are in the reciprocal axes of the conventional cell.", "The vibrations are calculated without spin–orbit coupling, which can shift them with such heavy atoms.", "The remaining notes are on the crystal's structure and ground state.", "Nearly all the compounds of Ra from which the hull is built are copies of like elements' compounds, so a missing competing phase is likelier than usual.", "Without spin–orbit coupling, a narrow gap in r²SCAN+rVV10 of a compound of Sb, Te, Hg or Tl can be too wide as well as too narrow."], "caution": "Some of these results are doubtful; see the notes after them.", "structure": {"cell": {"a": 8.426, "c": 8.512}, "sites": [["K", "4c", 0, 0.5, 0], ["Ra", "2a", 0, 0, 0], ["Sn", "2b", 0, 0, 0.5], ["Te", "8i", 0.193, 0.193, 0.3139]], "relaxed_in": "r²SCAN+rVV10", "starting_structure": "a calculated one, made by putting other elements into a structure from the Materials Project or the Crystallography Open Database, with its cell estimated from like compounds, by learned potentials and a fit to DFT's volumes"}, "values": {"conductivity_W_per_m_K": null}, "ground_state": {"method": "r²SCAN+rVV10", "program": "our DFT code", "energy_above_hull_meV_per_atom": 0, "magnetic_order": "none"}, "notes_on_the_results": {"notes": ["No conductivity was calculated, since the Boltzmann equation needs every phonon to be real.", "There are imaginary modes at 1 of the 4 wavevectors that were calculated. The lowest calculated mode is 25i cm⁻¹ at the zone-boundary point q = (0, 0, 1). It has 52% of its kinetic energy on Te and 48% on K. K moves furthest. So the crystal would distort at 0 K, unless zero-point motion prevents it. Heat can make such a structure stable, which harmonic phonons can't show."]}, "run_times": {"this_property": ["Our DFT code, r²SCAN+rVV10 single point (8 atoms, 128 k-points): 74 s on 4 vCPUs (AMD EPYC).", "Our DFT code, r²SCAN+rVV10 single point, 35 runs: from 70 s (8 atoms, 128 k-points) to 4.7 min (16 atoms, 64 k-points) on 16 vCPUs, summing to 85 min.", "Our DFT code, r²SCAN DFPT permittivity and Born charges with their ground state (8 atoms, 72 k-points, 192-point k-mesh for the field's response in a reduced basis, 480-point k-mesh for the sum of the electric susceptibility): 3.5 min on 16 vCPUs (AMD EPYC).", "phonopy, phonon spectrum and thermal properties from given force constants (8 atoms): 2 s on 4 vCPUs (Intel Xeon).", "phonopy, phonon density of states from given force constants (8 atoms): 2 s on 4 vCPUs (Intel Xeon).", "Together these used 24 vCPU-hours."]}}